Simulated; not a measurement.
{"formula": "C8H7CoN3OS2", "space_group": "P-1", "property": "Bader charges", "method": {"name": "r²SCAN+rVV10, with Bader's analysis of the density", "program": "our DFT code", "known_error": "In our tests on over 100 crystals, our DFT code's and VASP's mean charges of an element differed by 0.01 e in the median, and by about 0.3 e at most, in perchlorates, where our DFT code's match a calculation with all the electrons."}, "notes": ["Sites are numbered by element in the order of the structure's list, and are given only where an element's atoms differ by 0.05 e or more.", "A Bader charge is not an oxidation state: in a salt it's usually smaller, and in an alloy it also counts how the atoms share the space.", "Our own script averages the atoms' charges, and gives any maximum of the density on a bond between two like atoms of a non-metal or metalloid to those atoms.", "The remaining notes are on the crystal's structure and ground state.", "Without a U, the gap in r²SCAN+rVV10 of a compound with moments on an open d shell can be several times too narrow.", "r²SCAN+rVV10 can choose the wrong magnetic order, or give one to a crystal that really has none."], "caution": "The crystal's structure or ground state is in some doubt; see the notes after the results.", "structure": {"cell": {"a": 7.673, "b": 8.238, "c": 10.302, "alpha": 61.61, "beta": 64.96, "gamma": 75.07}, "sites": [["Co", "2i", 0.1196, 0.1543, -0.0094], ["C", "2i", 0.0838, 0.7541, 0.3604], ["C", "2i", 0.1672, 0.5761, 0.8356], ["C", "2i", 0.1754, 0.6203, 0.4597], ["C", "2i", 0.2369, 0.6233, 0.1765], ["C", "2i", 0.2997, 0.4812, 0.4194], ["C", "2i", 0.3305, 0.4881, 0.2734], ["C", "2i", 0.3907, 0.3275, 0.5292], ["C", "2i", 0.4783, 0.0424, 0.1359], ["O", "2i", 0.0189, 0.8825, 0.1305], ["N", "2i", 0.1136, 0.7515, 0.2225], ["N", "2i", 0.1514, 0.4245, 0.8619], ["N", "2i", 0.3707, 0.0389, 0.8914], ["H", "2i", 0.0153, 0.1355, 0.6155], ["H", "2i", 0.1451, 0.6232, 0.5712], ["H", "2i", 0.253, 0.6361, 0.0626], ["H", "2i", 0.3826, 0.3581, 0.6235], ["H", "2i", 0.3171, 0.2007, 0.5855], ["H", "2i", 0.4264, 0.3852, 0.2346], ["H", "2i", 0.4595, 0.7051, 0.5338], ["S", "2i", 0.1914, 0.7855, 0.8008], ["S", "2i", 0.2683, 0.1562, 0.1726]], "relaxed_in": "r²SCAN+rVV10", "starting_structure": "a measured one from the Crystallography Open Database"}, "values": {"mean_charges_e": {"Co": 1.33, "C": 0.25, "O": -0.72, "N": -1.21, "H": 0.09, "S": 0.17}, "charges_of_unlike_sites_e": {"C1": 0.44, "C2": 0.54, "C3": 0.02, "C4": 0.43, "C5": 0.01, "C6": 0.02, "C7": -0.02, "C8": 0.56, "N1": -0.78, "N2": -1.42, "N3": -1.42, "H1": 0.14, "H2": 0.1, "H3": 0.16, "H4": 0.06, "H5": 0.05, "H6": 0.11, "H7": 0.04}, "mean_basin_volumes_Å3": {"Co": 9.9, "C": 10.4, "O": 11.5, "N": 15.0, "H": 6.0, "S": 28.2}}, "ground_state": {"method": "r²SCAN+rVV10", "program": "our DFT code", "energy_above_hull_meV_per_atom": 324, "magnetic_order": "antiferromagnetic"}, "notes_on_the_results": {"notes": ["The basins leave out 4% of the cell, where the density is under 0.001 electrons per bohr³.", "The remaining notes are on the crystal's structure and ground state.", "The crystal's relaxation moved far from the starting structure.", "Its volume ends 7% smaller and its cell's c ends 7% longer than in the measured structure from which it began. The calculation leaves out thermal and zero-point expansion."]}, "run_times": {"this_property": ["Our DFT code, r²SCAN+rVV10 single point with Bader charges (88 atoms, 40 k-points, spin-polarised): 3.7 min on 16 vCPUs (AMD EPYC)."]}}